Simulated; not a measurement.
{"formula": "C26H22N4O10Zn2", "space_group": "P-1", "property": "band gap under pressure", "method": {"name": "r²SCAN+rVV10, from cells of slightly less and more volume with the shape and atoms relaxed, at 0 K", "program": "dft", "known_error": "In our tests of r²SCAN on nine mostly stiff crystals without moments, the gap's dE/d ln V was on average 1.0 eV from the measured one and its dE/dP 7 meV per GPa, though a soft crystal's error per GPa can be many times that."}, "notes": ["Its molecules, chains or layers are only weakly bound to one another, so the modulus, and any slope per GPa, is rough.", "The remaining notes are on the crystal's structure and ground state.", "The gap in r²SCAN+rVV10 is typically 20 to 30% too narrow, by our tests."], "caution": "Some of these results are doubtful; see the notes after them.", "structure": {"cell": {"a": 8.038, "b": 8.299, "c": 10.092, "alpha": 101.07, "beta": 99.79, "gamma": 106.09}, "sites": [["N", "2i", 0.162, 0.2353, 0.4088], ["N", "2i", 0.2879, 0.0518, 0.4744], ["H", "2i", 0.071, 0.9545, 0.734], ["H", "2i", 0.0867, 0.8145, 0.3526], ["H", "2i", 0.0844, 0.8752, 0.9864], ["H", "2i", 0.113, 0.4392, 0.8968], ["H", "2i", 0.1699, 0.0716, 0.1221], ["H", "2i", 0.3007, 0.9306, 0.0958], ["H", "2i", 0.3648, 0.8533, 0.5356], ["H", "2i", 0.4161, 0.3242, 0.5567], ["H", "2i", 0.419, 0.2378, 0.7916], ["H", "2i", 0.4705, 0.2015, 0.2143], ["H", "2i", 0.4794, 0.0638, 0.6464], ["Zn", "2i", 0.1617, 0.467, 0.3902], ["C", "2i", 0.0527, 0.0701, 0.34], ["C", "2i", 0.1301, 0.9543, 0.3798], ["C", "2i", 0.2119, 0.5566, 0.68], ["C", "2i", 0.2029, 0.9821, 0.0449], ["C", "2i", 0.2421, 0.5382, 0.926], ["C", "2i", 0.2619, 0.5169, 0.1712], ["C", "2i", 0.3027, 0.2202, 0.489], ["C", "2i", 0.3129, 0.6138, 0.8276], ["C", "2i", 0.3392, 0.5923, 0.0639], ["C", "2i", 0.4252, 0.9891, 0.5386], ["C", "2i", 0.4276, 0.1993, 0.996], ["C", "2i", 0.4783, 0.7442, 0.8654], ["C", "2i", 0.5036, 0.7216, 0.102], ["O", "2i", 0.0497, 0.462, 0.6504], ["O", "2i", 0.1356, 0.3793, 0.1382], ["O", "2i", 0.2713, 0.0688, 0.9467], ["O", "2i", 0.2919, 0.6007, 0.5885], ["O", "2i", 0.3289, 0.6045, 0.2992]], "relaxed_in": "r²SCAN+rVV10", "starting_structure": "a measured one from the Crystallography Open Database"}, "values": {"gap_slope_with_pressure_meV_per_GPa": -49.8, "gap_slope_with_log_volume_eV": 0.96, "least_direct_gap_slope_with_log_volume_eV": 0.92, "hydrostatic_bulk_modulus_GPa": 19.3}, "ground_state": {"method": "r²SCAN+rVV10", "program": "dft", "energy_above_hull_meV_per_atom": 203, "band_gap_eV": 3.0, "magnetic_order": "none"}, "notes_on_the_results": {"notes": ["With 2% less and more volume (steps of 0.02 in ln V), and the shape and atoms relaxed, the pressure changes by +0.41 and −0.36 GPa, which is a bulk modulus of 19.3 GPa. Each 1% of volume changes a by 0.83%, b by 0.14% and c by 0.09%, and the angles too.", "The r²SCAN+rVV10 gap changes by −18 meV when squeezed and by +20 meV when stretched, so dE/d ln V is 0.96 eV and dE/dP is −49.8 meV per GPa.", "The least direct gap changes by −17 meV when squeezed and by +20 meV when stretched, so its dE/d ln V is 0.92 eV and its dE/dP is −47.8 meV per GPa.", "A slope of under 1 eV in the volume is within the method's error, so even its sign is unsure."]}, "run_times": {"this_property": ["r²SCAN+rVV10 relaxation in a fixed cell, 11 runs (64 atoms, 72 k-points): from 42 s (1 step) to 2.2 min (10 steps) on 16 vCPUs (AMD EPYC), summing to 17 min.", "r²SCAN+rVV10 single point with band energies, 3 runs (64 atoms, 18 k-points, bands at 64 k-points): 23 to 29 s each on 16 vCPUs (AMD EPYC), summing to 76 s.", "Together these used 4.8 vCPU-hours."]}}